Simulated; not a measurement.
{"formula": "K2PdF4", "space_group": "C2/m", "property": "orbital make-up of the electronic states", "method": {"name": "r²SCAN, with Löwdin's projections of the states", "program": "our DFT code", "known_error": "In our tests on 61 crystals, our DFT code and VASP agreed within 0.05 eV on a centre and 1 point on a share nine times in ten, but another choice of orbitals often changes a share by 10 to 60% of itself, and typically moves a centre by 0.1 eV, or by 0.3 for an early metal's d and 0.7 for a metal's p."}, "notes": ["Our DFT code projects the states on free atoms' orbitals, made orthogonal by Löwdin's method, and our own script averages over energy, so counts and shares are approximate.", "A shell's centre is the mean energy of the middle 80% of its filled states, over all its element's atoms, and its marks are the means around their 10% and 90% points. Its count includes its share of the bonds, so a formally empty shell has one too.", "What a shell has below the lowest energy that is counted, as in the 2s bands of N, O and F, is left out, so its count can be short.", "Energies are from the valence-band top, and states are counted down to −12 eV, or −17 for K 3p. A shell may have gaps between its marks, so its centre is a mean and needn't be a level. Weight in a distant band can pull a mark far out, and the centre too.", "The shares of the highest filled and the lowest empty state are means over any states that are degenerate with them. Those within 0.3 eV can differ, since a flatter band nearby can outweigh that state.", "The rest of the states lies in shells that aren't named, such as most elements' outer s, or in no orbital, as between the atoms. Most metals' empty p shells aren't projected on, so their neighbours' counts and shares take in part of that weight.", "The remaining notes are on the crystal's structure and ground state.", "In our tests on compounds of Rh, Ir, Pd, Pt or Au with oxygen or a halogen, the gap in r²SCAN was typically 30 to 50% narrower than HSE06's, which may itself be too wide."], "values": {"filled_shells": {"K 3p": {"electrons_per_atom": 6.0, "centre_eV": -11.47, "lower_mark_eV": -11.6, "upper_mark_eV": -11.3}, "Pd 4d": {"electrons_per_atom": 8.4, "centre_eV": -1.06, "lower_mark_eV": -4.9, "upper_mark_eV": 0.0}, "F 2p": {"electrons_per_atom": 5.7, "centre_eV": -3.46, "lower_mark_eV": -5.0, "upper_mark_eV": -1.8}}, "shares_within_0.3_eV_of_the_valence_band_top_percent": {"Pd 4d": 75, "F 2p": 21, "the rest": 4}, "shares_within_0.3_eV_of_the_conduction_band_bottom_percent": {"Pd 4d": 61, "F 2p": 33, "the rest": 5}, "shares_of_the_highest_filled_state_percent": {"Pd 4d": 79, "F 2p": 14, "the rest": 7}, "shares_of_the_lowest_empty_state_percent": {"Pd 4d": 62, "F 2p": 31, "the rest": 7}}, "structure": {"cell": {"a": 9.47, "b": 5.909, "c": 4.292, "beta": 91.38}, "sites": [["K", "4i", 0.3484, 0, 0.2787], ["Pd", "2a", 0, 0, 0], ["F", "8j", 0.1078, 0.2394, 0.2209]], "relaxed_in": "r²SCAN", "starting_structure": "a calculated one from the Materials Project"}, "ground_state": {"method": "r²SCAN", "program": "our DFT code", "energy_above_hull_meV_per_atom": 0, "magnetic_order": "none"}, "notes_on_the_results": {"notes": ["The highest energy at which K 3p holds most of the states is −11.27 eV, and the next band begins 5.75 eV above that."]}, "run_times": {"this_property": ["Our DFT code, r²SCAN single point with density of states (7 atoms, 150 k-points, 1,573-point k-mesh for the density of states): 12 s on 16 vCPUs (AMD EPYC)."]}}